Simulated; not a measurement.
{"material": "amorphous SiO₂/largely crystalline HfO₂ with an oxide layer of 75% B and 25% Ba", "family": "dipole layers between amorphous silica and largely crystalline hafnia", "design": {"dopant": "B", "codopant": "Ba", "share": 25}, "added_cations_1e14_per_cm2": {"B": 5.44, "Ba": 1.81}, "method": "Learned potentials made this structure. NEP89 quenched the two films, and PET-MAD relaxed them, and then, with every mass set to 25 u, melted the middle of the stack at 5000 K, held it at 3200 K for 4.5 ps, cooled it to 1400 K in 9 ps and then to 100 K, and relaxed it. r²SCAN at 500 eV (PAW, Γ point, dipole correction) then relaxed it for up to 12 steps, towards 0.12 eV/Å. Atoms tagged 0 stayed where the potentials put them, and those tagged 2 moved as one body. The undoped stacks' and crystalline oxides' values were calculated beforehand in the DFT code, with the same PAW files. A threshold shift is the vacuum step of a blank, which is the same stack with a layer of HfO₂, less this stack's.", "check_against_measurements": "This method missed its check: for six elements, differences between mean shifts were 0.32 V off, where 0.25 was allowed and predicting no change gives 0.44. That supports a large change's direction, and not its size. The other quantities are unchecked. No measured shift was compared for B. No measured shift was compared for Ba.", "limits": "There is no silicon channel, gate metal or fixed charge, and the layer was put at the interface by hand. The potentials have no explicit long-range electrostatics. PET-MAD's energies favour large dipoles more than r²SCAN's do, so it probably exaggerates differences between layers. The slab's free faces can set its gap. The melt's height is fixed by an assumed volume for each oxide, which the added thickness mostly repeats.", "note": "This is one small glass. Its step scatters from glass to glass by 0.6 to 1.2 V, depending on the layer, so only the mean of many is a prediction. A state's shares are as the DFT code divides it among the atoms, and another division would give other shares.", "zero_of_the_shifts": "The blank only adds HfO₂ to HfO₂, which should shift nothing, yet its vacuum step lies 0.26 ± 0.05 V from that of the stack with no layer, for an unknown cause. So the zero of these shifts is unsure by about that much, and those from the blank were mostly more negative than the measured ones.", "threshold_shift_of_all_cells_V": {"mean": -0.662, "standard_error": 0.083, "cells": 128, "mean_from_the_stack_with_no_layer": -0.397}, "r2SCAN": {"vacuum_step_hafnia_less_silica_eV": 0.619, "slab_gap_eV": 3.518, "highest_filled_state_shares": {"Si": 0.0, "O": 0.95, "Hf": 0.05, "B": 0.0, "Ba": 0.0}, "lowest_empty_state_shares": {"Si": 0.25, "O": 0.73, "Hf": 0.0, "B": 0.01, "Ba": 0.01}, "threshold_shift_V": -2.163, "largest_force_left_eV_per_angstrom": 0.113, "dopants": {"B": {"effective_coordination_number": 2.79, "oxygen_bond_angstrom": 1.359, "share_of_its_oxygens_on_Si": 0.0, "share_of_its_oxygens_on_Hf": 0.94}, "Ba": {"effective_coordination_number": 5.46, "oxygen_bond_angstrom": 2.741, "share_of_its_oxygens_on_Si": 0.17, "share_of_its_oxygens_on_Hf": 0.75}}, "Si_O_Si_bridges": 48, "oxygens_on_one_Si": 0, "O_O_bonds": 0}, "structure_from_the_learned_potentials": {"cell_angstrom": [10.5, 10.5, 29.0], "elements": "Si O Si Si Si O O O O Si O O Si O O O O O Si O O Si O O Si Si O Si O Si O O O O Si O O Si O Si O O O Si Si O Si Si Si O Si O O O Si O O O O O O O O Si O O O O O Si O O Hf O Hf O O O O O O Hf O O O Hf Hf O Hf O O Hf Hf Hf O O Hf O Hf O O Hf Hf Hf O Hf O O O Hf O O Hf Hf Hf O O O O O O Hf O O Hf O O O O O O O O O O Hf O O Hf Hf O O O O B B B O B O O O O B O B O O Ba Ba O O O", "tags": "0000100111000100000111001101100111011011100001101100001110011011110010002212121222122121222221112111211221222211221221211221112222211111121111111111111111111111111", "positions_angstrom": [[8.664, 9.329, 6.286], [10.185, 8.838, 6.225], [7.684, 6.596, 6.139], [7.259, 2.282, 8.565], [7.871, 8.869, 11.676], [2.057, 10.131, 6.207], [5.978, 1.662, 7.771], [2.698, 5.519, 11.34], [4.47, 7.359, 12.002], [2.797, 2.381, 9.119], [9.453, 3.037, 5.292], [3.985, 9.291, 7.682], [4.941, 5.082, 6.312], [10.123, 10.411, 9.508], [10.035, 4.465, 7.541], [1.264, 8.725, 8.271], [8.048, 9.364, 7.806], [1.68, 3.224, 8.338], [7.469, 8.053, 8.605], [9.31, 6.167, 17.572], [3.58, 7.306, 9.548], [2.08, 9.894, 12.205], [6.226, 5.941, 5.796], [8.746, 0.332, 5.676], [5.271, 4.349, 9.216], [3.959, 6.364, 10.827], [8.416, 2.32, 7.45], [9.156, 0.786, 10.482], [4.167, 3.184, 9.37], [5.539, 1.998, 6.225], [4.389, 0.881, 5.955], [0.37, 6.154, 12.368], [0.088, 7.972, 10.486], [7.855, 1.406, 9.777], [3.386, 0.126, 6.996], [2.22, 2.016, 10.575], [0.525, 4.896, 10.017], [2.026, 5.938, 6.16], [8.582, 10.328, 11.655], [4.851, 8.934, 11.847], [6.76, 3.708, 9.156], [6.88, 1.986, 5.302], [7.811, 8.13, 5.538], [4.512, 8.522, 8.983], [0.859, 4.606, 8.455], [10.082, 1.916, 11.173], [1.098, 2.109, 11.718], [1.22, 8.806, 6.649], [1.169, 5.038, 11.504], [5.165, 5.346, 10.483], [9.922, 4.499, 5.912], [8.8, 5.603, 5.517], [1.813, 5.718, 7.76], [5.887, 7.891, 8.465], [10.481, 7.689, 12.082], [1.136, 3.621, 12.314], [6.398, 9.054, 12.36], [4.932, 5.23, 7.916], [3.539, 5.602, 5.694], [1.956, 9.755, 10.593], [1.461, 0.83, 12.694], [0.9, 5.006, 5.396], [4.836, 9.439, 10.297], [0.723, 9.226, 9.672], [7.782, 8.209, 10.191], [8.945, 7.988, 12.545], [4.967, 3.49, 6.001], [1.839, 7.519, 5.906], [1.04, 8.747, 12.806], [8.409, 1.913, 5.878], [7.998, 6.759, 7.753], [3.024, 1.074, 8.24], [6.12, 5.266, 22.182], [7.232, 3.517, 21.892], [4.308, 10.28, 19.512], [9.953, 0.014, 21.694], [6.012, 5.101, 20.1], [7.562, 1.768, 23.706], [7.771, 3.137, 18.078], [4.753, 1.764, 23.658], [9.952, 3.51, 21.69], [3.456, 0.014, 23.281], [6.067, 9.007, 19.96], [1.984, 0.013, 21.889], [7.233, 0.019, 21.892], [0.65, 6.253, 16.275], [0.868, 1.764, 22.171], [5.599, 4.267, 17.662], [0.87, 8.764, 22.174], [2.311, 8.765, 23.703], [2.311, 1.766, 23.697], [8.708, 3.514, 23.279], [0.87, 5.263, 22.172], [6.935, 3.472, 16.166], [8.594, 3.032, 15.202], [0.534, 1.444, 20.008], [6.121, 8.768, 22.18], [2.478, 10.216, 16.019], [9.951, 6.886, 19.558], [5.388, 4.185, 14.866], [4.704, 0.017, 21.698], [2.605, 6.709, 19.76], [1.748, 9.059, 17.55], [8.707, 0.016, 23.281], [7.564, 5.265, 23.708], [1.968, 2.115, 18.838], [10.005, 1.765, 23.65], [4.754, 5.265, 23.656], [1.982, 7.014, 21.89], [6.117, 1.767, 22.181], [3.416, 5.081, 19.191], [1.285, 7.009, 18.135], [3.456, 7.013, 23.282], [3.454, 3.514, 23.281], [9.758, 10.347, 19.561], [9.951, 7.013, 21.69], [4.754, 8.764, 23.653], [3.531, 2.537, 14.645], [2.311, 5.264, 23.702], [0.355, 2.182, 15.058], [6.34, 2.174, 19.795], [8.71, 7.014, 23.282], [7.564, 8.77, 23.707], [8.434, 8.568, 19.5], [4.793, 3.637, 19.459], [2.429, 5.294, 15.885], [4.703, 7.014, 21.697], [10.006, 5.262, 23.647], [4.703, 3.514, 21.698], [1.983, 3.516, 21.885], [10.006, 8.759, 23.65], [0.065, 4.434, 15.328], [0.646, 8.654, 20.058], [3.419, 8.401, 18.906], [2.499, 0.18, 18.581], [1.922, 3.352, 15.871], [0.925, 5.604, 20.123], [7.232, 7.018, 21.897], [7.31, 5.357, 18.613], [4.099, 0.744, 16.272], [1.029, 3.36, 17.636], [8.304, 1.052, 19.106], [3.294, 2.373, 17.172], [3.696, 1.944, 19.865], [7.056, 8.31, 19.272], [7.486, 2.117, 19.021], [8.63, 6.252, 16.313], [7.679, 9.795, 15.293], [9.945, 3.211, 15.176], [5.675, 1.966, 15.434], [5.185, 9.48, 15.362], [3.647, 9.739, 12.62], [9.312, 6.853, 15.355], [6.45, 9.648, 15.325], [6.727, 7.3, 18.394], [4.799, 2.96, 14.864], [7.437, 5.532, 16.32], [1.283, 8.015, 15.799], [4.684, 6.424, 16.221], [10.192, 10.087, 14.984], [5.159, 0.25, 17.857], [8.627, 5.527, 19.986], [10.48, 9.925, 17.716]]}, "structure_after_r2SCAN": {"cell_angstrom": [10.5, 10.5, 29.0], "elements": "Si O Si Si Si O O O O Si O O Si O O O O O Si O O Si O O Si Si O Si O Si O O O O Si O O Si O Si O O O Si Si O Si Si Si O Si O O O Si O O O O O O O O Si O O O O O Si O O Hf O Hf O O O O O O Hf O O O Hf Hf O Hf O O Hf Hf Hf O O Hf O Hf O O Hf Hf Hf O Hf O O O Hf O O Hf Hf Hf O O O O O O Hf O O Hf O O O O O O O O O O Hf O O Hf Hf O O O O B B B O B O O O O B O B O O Ba Ba O O O", "tags": "0000100111000100000111001101100111011011100001101100001110011011110010002212121222122121222221112111211221222211221221211221112222211111121111111111111111111111111", "positions_angstrom": [[8.664, 9.329, 6.286], [10.185, 8.838, 6.225], [7.684, 6.596, 6.139], [7.259, 2.282, 8.565], [7.86, 8.863, 11.679], [2.057, 10.131, 6.207], [5.978, 1.662, 7.771], [2.684, 5.51, 11.291], [4.429, 7.38, 11.977], [2.795, 2.38, 9.129], [9.453, 3.037, 5.292], [3.985, 9.291, 7.682], [4.941, 5.082, 6.312], [10.118, 10.415, 9.478], [10.035, 4.465, 7.541], [1.264, 8.725, 8.271], [8.048, 9.364, 7.806], [1.68, 3.224, 8.338], [7.469, 8.053, 8.605], [9.208, 6.335, 17.691], [3.578, 7.302, 9.524], [2.056, 9.907, 12.216], [6.226, 5.941, 5.796], [8.746, 0.332, 5.676], [5.267, 4.352, 9.223], [3.945, 6.368, 10.815], [8.416, 2.32, 7.45], [9.161, 0.782, 10.475], [4.167, 3.182, 9.361], [5.539, 1.998, 6.225], [4.389, 0.881, 5.955], [0.372, 6.172, 12.355], [0.081, 7.984, 10.49], [7.857, 1.409, 9.77], [3.386, 0.126, 6.996], [2.218, 2.02, 10.578], [0.504, 4.904, 10.004], [2.026, 5.938, 6.16], [8.581, 10.314, 11.627], [4.826, 8.949, 11.836], [6.756, 3.712, 9.137], [6.88, 1.986, 5.302], [7.811, 8.13, 5.538], [4.512, 8.522, 8.983], [0.859, 4.606, 8.455], [10.087, 1.915, 11.152], [1.093, 2.122, 11.726], [1.22, 8.806, 6.649], [1.154, 5.049, 11.494], [5.162, 5.355, 10.479], [9.922, 4.499, 5.912], [8.8, 5.603, 5.517], [1.813, 5.718, 7.76], [5.887, 7.891, 8.465], [10.464, 7.706, 12.093], [1.121, 3.637, 12.298], [6.376, 9.053, 12.33], [4.932, 5.23, 7.916], [3.539, 5.602, 5.694], [1.938, 9.77, 10.599], [1.454, 0.85, 12.704], [0.9, 5.006, 5.396], [4.816, 9.454, 10.282], [0.716, 9.232, 9.677], [7.775, 8.206, 10.184], [8.92, 7.967, 12.534], [4.967, 3.49, 6.001], [1.839, 7.519, 5.906], [1.015, 8.767, 12.812], [8.409, 1.913, 5.878], [7.998, 6.759, 7.753], [3.024, 1.074, 8.24], [5.953, 5.41, 22.295], [7.065, 3.66, 22.005], [4.174, 10.43, 19.628], [9.786, 0.157, 21.807], [5.887, 5.229, 20.209], [7.396, 1.911, 23.819], [7.658, 3.263, 18.175], [4.587, 1.907, 23.771], [9.785, 3.653, 21.803], [3.289, 0.157, 23.394], [5.927, 9.149, 20.067], [1.817, 0.156, 22.002], [7.066, 0.162, 22.005], [0.549, 6.41, 16.404], [0.701, 1.907, 22.284], [5.485, 4.384, 17.77], [0.703, 8.907, 22.287], [2.145, 8.908, 23.816], [2.144, 1.91, 23.81], [8.541, 3.657, 23.392], [0.703, 5.406, 22.285], [6.858, 3.639, 16.265], [8.526, 3.22, 15.298], [0.364, 1.602, 20.105], [5.954, 8.911, 22.293], [2.416, 10.332, 16.183], [9.829, 7.033, 19.677], [5.287, 4.378, 14.98], [4.537, 0.16, 21.811], [2.5, 6.843, 19.913], [1.632, 9.193, 17.722], [8.54, 0.159, 23.394], [7.398, 5.408, 23.821], [1.826, 2.241, 18.954], [9.839, 1.908, 23.763], [4.587, 5.409, 23.77], [1.815, 7.157, 22.003], [5.951, 1.91, 22.294], [3.298, 5.232, 19.281], [1.183, 7.152, 18.258], [3.29, 7.156, 23.395], [3.287, 3.657, 23.394], [9.618, 10.496, 19.671], [9.784, 7.156, 21.803], [4.587, 8.907, 23.766], [3.45, 2.718, 14.734], [2.144, 5.407, 23.816], [0.288, 2.357, 15.089], [6.204, 2.299, 19.879], [8.543, 7.158, 23.395], [7.397, 8.914, 23.82], [8.293, 8.716, 19.618], [4.673, 3.778, 19.567], [2.331, 5.444, 16.059], [4.536, 7.158, 21.81], [9.839, 5.405, 23.76], [4.536, 3.657, 21.811], [1.816, 3.659, 21.998], [9.839, 8.902, 23.763], [0.004, 4.611, 15.378], [0.5, 8.808, 20.157], [3.298, 8.526, 19.037], [2.331, 0.292, 18.789], [1.838, 3.505, 15.99], [0.804, 5.76, 20.237], [7.065, 7.161, 22.01], [7.209, 5.482, 18.752], [4.035, 0.88, 16.332], [0.903, 3.48, 17.723], [8.14, 1.147, 19.145], [3.161, 2.458, 17.266], [3.562, 2.088, 19.961], [6.924, 8.45, 19.396], [7.344, 2.23, 19.097], [8.521, 6.403, 16.44], [7.638, 10.083, 14.897], [9.878, 3.39, 15.232], [5.599, 2.156, 15.533], [5.165, 9.793, 15.254], [3.629, 9.757, 12.607], [9.179, 7.002, 15.467], [6.416, 9.954, 15.077], [6.601, 7.424, 18.53], [4.714, 3.15, 14.975], [7.334, 5.679, 16.462], [1.165, 8.168, 15.924], [4.571, 6.563, 16.505], [10.184, 10.258, 15.124], [4.999, 0.34, 17.933], [8.512, 5.669, 20.112], [10.362, 10.081, 17.82]]}, "run_times": ["melt and quench of 2 cells with the learned potential PET-MAD, 64 runs (163 atoms): 2,264 to 5,945 s each on 4 vCPUs (AMD EPYC, Intel Xeon).", "r²SCAN relaxation, 128 runs (163 atoms): 100 to 1,123 s each on 16 vCPUs (AMD EPYC, Intel Xeon).", "HSE06 single point, 4 runs (163 atoms): 363 to 443 s each on 16 vCPUs (AMD EPYC)."]}